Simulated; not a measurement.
{"step": "Hf(NH)Br3* → HfBr3* + NH*", "face": "HfN(100)", "about": "Part of a network of reactions for the thermal atomic layer deposition of HfN on itself. The slab was cut from the crystal at rev-vdW-DF2's lattice (a = 4.529 Å), and is 6.9 Å thick, with its lowest 50% of atoms held and Hf and N outermost. In rev-vdW-DF2 it had the lowest surface energy of 6 endings with the film's own formula, of 6 low-index faces that aren't polar, each in its smallest cell. In rev-vdW-DF2's tests of this slab with Cl, CO and an adatom, a finer k-mesh than the energies' moved an energy of adsorption by up to 0.02 eV (1.1%), a wider cell (where the site was the same) by 0.01 eV (0.6%), and more held layers by 0.07 eV (3.0%), where the percentages are of those energies' mean size. Its low work function can bring the program's warning of density in the vacuum, but 7.5 Å more vacuum moved the energies of NH₃, NH₂ and Br by at most 0.001 eV (0.1% of their binding). Vibrations are taken on a rigid slab, so by the reduced mass the stretch of a bond to one of its N, other than H's, can be a quarter or more too low.", "method": "Plane-wave PAW DFT in our DFT code. rev-vdW-DF2 made the structures and vibrations, from starts that learned potentials proposed, and r²SCAN+rVV10, optB88-vdW and RPBE are single points on those structures. optB88-vdW is close kin to rev-vdW-DF2, so their agreement shows little, and RPBE has no dispersion, so it binds large fragments too weakly. A star marks what is adsorbed. Each fragment is alone in its cell on a clean face, where a film that grows is crowded and rough. Energies are electronic, with no zero-point energy unless they say so. The slab is Hf40N40, with its lowest 40 atoms held, in a cell of 1.03 nm² by 25 Å, with a dipole correction. Its k-mesh is 2×2 shifted for structures and 3×3 for energies, which are extrapolated from a Gaussian smearing of 0.2 eV. Each energy had a search for lower electronic states. rev-vdW-DF2's also tested for a magnet, and the other methods have spin only where it found one. Wavenumbers are with the slab held still, so by the reduced mass the stretch of a bond to one of its atoms is too low, by up to about half where that atom is much the lighter. Reactants and products are each at their lowest found, and apart, from runs that aren't among those timed here. Atoms count as bonded within 1.22 times the sum of their covalent radii plus 0.1 Å, and hollows of different stacking aren't told apart.", "search": "The learned potential PET-MAD began 18 scans and 40 guesses with the bonds half made, and refined the lowest, which it also tried at 24 other places. Another learned potential climbed from 32 copies of the lowest tops. DFT tried 2 of the lowest paths, and a lower one may exist. Moves between sites and conformers are taken to be faster than the step. One calculator jumped between all these structures, which is the likely cause of any warning on its trajectory's energy.", "known_errors": ["Against 15 barriers of small molecules on Ru, Rh, Ir and NiAl, derived from measurements (three are those of functionals that match molecular beams, one of them RPBE), the mean absolute error was 0.41 eV (46% of the mean size) in rev-vdW-DF2, 0.50 (55%) in r²SCAN+rVV10, 0.35 (39%) in optB88-vdW and 0.16 (18%) in RPBE. On average rev-vdW-DF2 put the 7 from the gas 0.56 eV (77%) too low, the 5 splittings on the surface 0.29 eV (31%) too low and the 3 recombinations 0.28 eV (22%) too high. In rev-vdW-DF2, 29 differences between them of over 0.2 eV (0.87 on average) were 58% off, and 86% had the right sign. So rev-vdW-DF2 missed our pass mark (0.2 eV and 25%, with differences under 50% off and 85% right in sign). RPBE met it. Trends between faces are barely tested. No measured case had a halogen, a precursor or a large ligand, or was on Mo or a silicide.", "In all 26 whole reactions that were checked against tabulated enthalpies (of metal halides, carbonyls and RuO₄), all four methods put the way from the gaseous precursor to the film too far uphill, by a mean 1.6 to 1.9 eV a molecule (47% to 57% of the mean size). Their spread doesn't show this error, and how it's shared among the steps is unknown.", "A random 162 steps were searched again on PET-MAD alone, about three times as hard and from another seed. In rev-vdW-DF2 its top was over 0.1 eV lower (about 14% of a typical barrier) in 24, and that much higher in 11. Only 10 of the lower ones were converged saddles that lead to the products, and those were at most 0.5 eV lower.", "As a test of the program alone, VASP made r²SCAN+rVV10 single points on the same structures for 1099 steps of smaller fragments without spin. Its barriers differed from our DFT code's by a mean 0.004 eV (0.6% of their mean size), and by at most 0.03."], "outcome": "On the lowest proposed path DFT couldn't converge this step's saddle, so the barrier is only an estimate, which may be too high or too low. The top is no stationary point: DFT relaxed it with its reacting coordinates held where PET-MAD's path was highest, and with springs on any other bond within the adsorbate that was about to part. ", "reaction_energy_eV": {"rev-vdW-DF2": 2.29, "r²SCAN+rVV10": 2.19, "optB88-vdW": 2.2, "RPBE": 1.99, "range": "0.30 eV, 14% of their mean size (0.10 eV without RPBE)", "signs": "agree"}, "in_rev-vdW-DF2": {"apart": {"Hf(NH)Br3*": "Hf to 4 Hf and 1 N; Br to 1 Hf (×3); N to 1 Hf", "HfBr3*": "Hf to 4 Hf and 1 N; Br to 1 Hf (×3)", "NH*": "N to 1 Hf"}, "at_the_top": {"bonds_to_the_slab_Å": {"Hf1–N(s)": [2.15], "Hf1–Hf(s)": [3.07, 3.07, 3.21, 3.25], "Br2–Hf(s)": [2.74], "Br3–Hf(s)": [2.8], "Br4–Hf(s)": [2.8], "N5–Hf(s)": [2.15, 2.23]}, "own_bonds_Å": {"Hf1–Br2": 2.65, "Hf1–Br3": 2.61, "Hf1–Br4": 2.65, "N5–H6": 1.03}, "bader_charge_e": -1.48, "bader_charges_e": {"Hf1": 1.56, "Br2": -0.64, "Br3": -0.64, "Br4": -0.67, "N5": -1.37, "H6": 0.28}, "work_function_eV": {"clean": 2.87, "with_it": 3.56}, "d_band_centre_of_the_bonded_atoms_when_clean_eV": 1.44, "largest_move_of_a_slab_atom_Å": 0.33, "wavenumbers_cm-1": "31 45 54 63 79 105 106 120 144 172 184 202 204 288 478 613 778 3271"}}, "notes": ["Another path has a saddle in rev-vdW-DF2, at +0.83 eV from this top."], "run_times": ["a search for a fragment's poses with the learned potential PET-MAD (86 atoms): 477 s on 16 vCPUs (AMD EPYC).", "a search for a step's saddles with the learned potential PET-MAD (86 atoms): 834 s on 16 vCPUs (AMD EPYC).", "rev-vdW-DF2 search for a saddle and its ends in our DFT code, with the learned potential PET-MAD choosing the steps (86 atoms): 4,022 s on 16 vCPUs (Intel Xeon).", "rev-vdW-DF2 relaxation of a slab in our DFT code (80 atoms): 41 s on 16 vCPUs (AMD EPYC).", "rev-vdW-DF2 single point on a slab in our DFT code, with a search for lower electronic states, 3 runs (80 to 86 atoms): 50 to 641 s each on 16 vCPUs (AMD EPYC, Intel Xeon).", "r²SCAN+rVV10 single point on a slab in our DFT code, with a search for lower electronic states, 2 runs (80 to 86 atoms): 185 to 366 s each on 16 vCPUs (AMD EPYC, Intel Xeon).", "optB88-vdW single point on a slab in our DFT code, with a search for lower electronic states, 2 runs (80 to 86 atoms): 68 to 97 s each on 16 vCPUs (AMD EPYC).", "RPBE single point on a slab in our DFT code, with a search for lower electronic states, 2 runs (80 to 86 atoms): 60 to 162 s each on 16 vCPUs (AMD EPYC, Intel Xeon).", "searches for saddles and their ends with a learned potential, and not DFT (86 atoms): 37 s on one shared H100.", "rev-vdW-DF2 force constants of an adsorbate by finite differences in our DFT code (86 atoms): 812 s on 16 vCPUs (Intel Xeon)."]}